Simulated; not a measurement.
{"formula": "NaInSnS4", "space_group": "I-4", "property": "point defect", "of": {"defect": "Na on In's site"}, "method": {"name": "r²SCAN+rVV10 supercell at one k-point, searched from several starting structures in PBEsol, corrected for its size, and set against HSE06's band edges", "program": "VASP 6.6.1, with our DFT code for the band edges and the permittivity, and pydefect 0.10.1 for the correction"}, "notes": ["Charges from +2 to −2 were calculated, in a supercell of 56 atoms whose images lie 12.8 Å apart. There, at one mean-value k-point, away from Γ, VASP relaxed 15 defect structures with PBEsol, and then, with r²SCAN+rVV10, the best at each charge that the defect held. A relaxation stops, often at its first step in the second functional, once it is predicted to gain under 4 meV more in the first or 8 meV in the second, and that gain is counted. One that runs out of steps may have up to 50 meV left. The size correction (after Kumagai and Oba) uses a static permittivity of 7.5 to 9.8 by axis.", "Only the nearest neighbours are listed, so longer bonds may be left out.", "The remaining notes are on the crystal's structure and ground state.", "The gap in r²SCAN+rVV10 is typically 20 to 30% too narrow, by our tests."], "caution": "Some of these results are doubtful; see the notes after them.", "values": {"stable_charges": null, "transition_levels": null, "formation_energy_with_fermi_level_at_valence_band_top_eV": null, "formation_energy_with_fermi_level_in_mid_gap_eV": null}, "structure": {"cell": {"a": 6.399, "c": 8.996}, "sites": [["Na", "2a", 0, 0, 0], ["In", "2c", 0, 0.5, 0.25], ["Sn", "2b", 0, 0, 0.5], ["S", "8g", 0.2242, 0.2227, 0.3563]], "relaxed_in": "r²SCAN+rVV10", "starting_structure": "a calculated one from the Alexandria database"}, "ground_state": {"method": "r²SCAN+rVV10", "program": "our DFT code", "energy_above_hull_meV_per_atom": 81, "magnetic_order": "none"}, "notes_on_the_results": {"notes": ["The band edges are HSE06's, by our DFT code, 3.2 eV apart. Aligned by the mean electrostatic potential, HSE06's valence-band top lies 0.39 eV below r²SCAN+rVV10's, and its conduction-band bottom 0.19 eV above r²SCAN+rVV10's, whose gap is 2.60 eV with the supercell's settings. These values leave out spin–orbit coupling, which hardly changes the ground state's gap. Unless it is said below, a deep level stays put while those edges move, so its depth changes by that edge's shift.", "The defect's levels aren't settled, since at a charge of +2, +1 and 0 the whole cell rearranged. Started from the same rearrangement, the perfect supercell gains nothing that matters in PBEsol, so the rearrangement is the defect's own, and reaches too far for this cell.", "The study goes on without counting those runs of the defect, so none of the numbers below is settled. That leaves no calculated state at a charge of +2 and +1, though one there may be stable. It may lie far lower, so any formation energy below may be far too high, and any charge beyond those that were calculated is a guess. As the Fermi level rises through the gap, the defect's charge goes from 0 to −1, then −2. (0/−1) isn't settled: at a charge of 0, a state that holds its hole may be missing. (−1/−2) lies 1.53 eV above the valence-band top and 1.65 eV below the conduction-band bottom: its hole traps itself on a pair of S that were 3.87 Å apart. That comes from the closed shell's own orbital, counted from the band edge, which avoids the self-interaction that spreads such a carrier. This level moves with that edge, so HSE06's shift is no part of its depth. It isn't known whether the defect can turn positive.", "At a charge of −2, it has 4 S at 2.63 Å, where In had 4 S at 2.47 Å. At a charge of −1 the defect has the trapped hole. It is shared by two S, which close from 3.87 to 3.32 Å and hold 46% and 35% of its orbital.", "Formation energy, not settled: 1.76 eV with the Fermi level in mid-gap (3.20 eV or less at the valence-band top and −1.42 eV at the conduction-band bottom), under the conditions of growth that favour the defect most, with chemical potentials, counted from the elements at 0 K, of −2.38 eV for Na and −2.13 eV for In, in equilibrium with elemental S, solid SnS₂ from the Materials Project, solid Na₃In₃SnS₈ from Alexandria and solid Na₂SnS₃ (structure by analogy). Under the conditions that favour it least, it costs 0.90 eV more. Where the energy is below zero, the defect would form until it had moved the Fermi level. These energies put the crystal 79 meV per atom above its competing phases of other formulas, so it is taken as level with them, which narrows the chemical potentials' range or fixes them.", "At a charge of −1 the defect can capture an electron from the conduction-band bottom, which frees 1.65 eV. Its luminescence isn't settled, since its levels aren't, so these numbers are only for information. The atoms then move, by 6.1 amu^½ Å in mass-weighted distance, and give 0.66 eV to phonons, so the emission peaks at 0.98 eV. Of that relaxation, 0.15 eV is the correction for the cell's size, mostly for the ions' polarisation beyond it. The motion and its forces are only those within the cell. By the forces that set off that motion, the phonons' mean energy is 27 meV, and so the Huang–Rhys factor is 25. That makes the band 0.31 eV wide at half its height in the cold, and 0.46 eV at 300 K. The two states' parabolas cross 0.36 eV up, which is the classical barrier to capture without light. Any error in HSE06's gap passes into these energies.", "At a charge of +2, +1 and 0 at least one starting structure didn't settle, or rearranged the whole cell, and is left out.", "These further numbers aren't settled. States at a charge of +2, +1 and 0 aren't counted, since the whole cell rearranged. If they are counted, then by r²SCAN+rVV10's own states, at +2, +1, 0, −1 and −2, without the trapped one, (+2/0) lies 1.36 eV above the valence-band top, (0/−2) lies 1.52 eV above the valence-band top, the metastable (0/−1) lies 1.41 eV below the conduction-band bottom and the uncounted state at a charge of +1 misses being stable by 0.83 eV.", "The remaining notes are on the crystal's structure and ground state.", "The crystal lies 81 meV per atom above another structure of this formula, one from our own calculations in space group P2/m."], "on_the_method": {"known_error": "This sort of defect wasn't checked systematically, but donors' levels deeper than 0.1 eV were 0.4 eV from measured ones on average, and anion vacancies' 0.6 eV; formation energies were 0.5 eV off for Schottky and Frenkel pairs, nearly all in halides, and a like calculation of neutral oxygen vacancies was 0.8 eV off."}}, "run_times": {"this_property": ["Our DFT code, r²SCAN single point, 2 runs (7 atoms): 8 s (4×4×4 k-mesh) and 12 s (192 k-points) on 4 vCPUs (Intel Xeon).", "Our DFT code, r²SCAN single point with band energies, 3 runs (7 atoms): from 6 s (4×4×4 k-mesh, bands at 3 k-points) to 17 s (4×4×4 k-mesh, bands at 75 k-points) on 4 vCPUs (Intel Xeon), summing to 31 s.", "Our DFT code, HSE06 single point with band energies (7 atoms, 4×4×4 k-mesh, bands at 2 k-points): 33 s on 16 vCPUs (Intel Xeon).", "Our DFT code, r²SCAN DFPT Γ-point phonons, permittivity and Born charges with their ground state (7 atoms, 75 k-points, further k-points of its own for the field's response): 21 s on 16 vCPUs (Intel Xeon).", "pydefect, finite-size charge corrections, 23 runs: 2 to 3 s each on 4 vCPUs, summing to 57 s.", "Its runs, timed or not, include those on the perfect crystal, and any on an element, but not those behind its hull of competing phases."]}}